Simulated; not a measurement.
{"formula": "Ra2CrF6", "space_group": "Cmce", "property": "magnetic ground state among collinear orders", "method": {"name": "r²SCAN+U (U = 1 eV on Cr)", "program": "dft", "known_error": "On oxides and halides with a U in our tests, it told rightly whether a magnet has a net moment or is an antiferromagnet in 158 of 184, missed measured ordered moments by 0.3 μB on average, and gave an order to 10 of 11 that really have none."}, "notes": ["The moments are spins alone, and a site's is that within a sphere whose radius is about 0.4 of its atom's shortest bond.", "The values with spin–orbit coupling rest on a further run, with no atom moved and the spins started along c. All the others leave it out.", "Nearly all the compounds of Ra from which the hull is built are copies of like elements' compounds, so a missing competing phase is likelier than usual.", "In our tests on five chlorides and bromides, the gap in r²SCAN with a U was up to 1.5 eV too narrow. We have tested no fluoride, whose gap may be several eV too narrow."], "caution": "Some of these results are doubtful; see the notes after them.", "values": {"magnetic_order": "ferromagnetic", "kind_of_order_is_decided_in_this_method": false, "net_moment_μB_per_formula_unit": 4.0, "magnetisation_T": 0.31, "site_moments_μB": {"Cr": 3.06}, "with_spin_orbit": {"sizes_of_spin_moments_μB": {"Cr": 3.06}, "net_spin_moment_μB_per_formula_unit": 4.0}, "without_it_on_the_same_k_points": {"sizes_of_spin_moments_μB": {"Cr": 3.06}, "net_spin_moment_μB_per_formula_unit": 4.0}, "list_of_orders": [{"order": "spins opposed in none of the Cr–Cr pairs at 4.29 Å and all at 8.71 Å", "energy_meV_per_magnetic_atom": 0.0}, {"order": "parallel spins", "energy_meV_per_magnetic_atom": 0}, {"order": "spins opposed in 1/4 of the Cr–Cr pairs at 4.29 Å and 1/4 at 8.71 Å", "energy_meV_per_magnetic_atom": 5.7}, {"order": "spins opposed in half of the Cr–Cr pairs at 4.29 Å and half at 8.71 Å", "energy_meV_per_magnetic_atom": 11.2}, {"order": "spins opposed in all of the Cr–Cr pairs at 4.29 Å and all at 8.71 Å", "energy_meV_per_magnetic_atom": 23}]}, "structure": {"cell": {"a": 16.341, "b": 6.031, "c": 6.111}, "sites": [["Ra", "8d", 0.3492, 0, 0], ["Cr", "4a", 0, 0, 0], ["F", "8d", 0.1199, 0, 0], ["F", "8e", 0.25, 0.2482, 0.25], ["F", "8f", 0, 0.2132, 0.6613]], "relaxed_in": "r²SCAN+U (U = 1 eV on Cr)", "starting_structure": "a guess, made by putting other elements into another crystal's structure, with its cell estimated from like compounds, by learned potentials and a fit to DFT's volumes"}, "ground_state": {"method": "r²SCAN+U", "program": "dft", "energy_above_hull_meV_per_atom": 23}, "notes_on_the_results": {"notes": ["By their coarse meshes of k-points, the list's energies can be several meV off.", "The lowest calculated mixture of competing phases rests on the fitted energy of Cr, with which that metal's compounds are usually off by 0.1 eV for each of its atoms, and seldom by over 0.3. Alloys and other metal-rich compounds of Cr are left out in r²SCAN+U, and one of them might lower the mixture.", "The magnetic order is undecided, since the lowest states are too close to rank with confidence. One of them has opposed spins and no net moment, and the values are for another. The pairs that F bridges at over 140° are Cr–F–Cr at 4.29 Å (152°).", "This is the lowest state found from nine collinear starts. The list's distances and energies, per Cr, are from rougher runs with fewer k-points, on the structure relaxed from parallel spins. With the full k-points, and relaxed only where that promised a gain, the best other state lies within 0.1 meV per Cr of it. The list leaves out further states, from +11.2 up.", "The electrons with a U may settle in several states, and this is the lowest that a search found in this cell."]}}